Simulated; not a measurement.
{"formula": "Zr4CoPdAs2", "space_group": "Pm", "property": "plasma frequency and Fermi velocity", "method": {"name": "r²SCAN", "program": "The DFT code and BoltzTraP2 26.3.1", "known_error": "In our tests on 28 metals, its plasma frequencies missed the measured ones by 13% in the median and were mostly too high, most of all in the magnets Fe and FeSn, at 1.7 and 2.6 times the measured."}, "notes": ["BoltzTraP2 interpolated the bands from 1469 irreducible k-points. The sums over the Fermi surface are at 300 K, without spin–orbit coupling. The plasma frequency is Drude's, unscreened. All electrons are taken to have one mean free path λ, which isn't calculated. Correlations that make electrons heavier are left out.", "These are the figures of the magnetic order that is given, and can change much with that order.", "The remaining notes are on the crystal's structure and ground state.", "r²SCAN puts the magnetic metals Cr, Fe and Co too low in energy beside many of their compounds, so one that has been made can seem unstable, most of all where that element is among its competing phases."], "caution": "The crystal's structure or ground state is in some doubt; see the notes after the results.", "values": {"plasma_frequency_eV": 2.15, "rms_fermi_velocity_1e5_m_per_s": 2.46, "resistivity_times_mean_free_path_1e-16_ohm_m2": 28.0, "lowest_plasma_frequency_eV": 1.94, "highest_plasma_frequency_eV": 2.43, "resistivity_times_mean_free_path_along_best_axis_1e-16_ohm_m2": 22.3, "resistivity_times_mean_free_path_along_worst_axis_1e-16_ohm_m2": 34.3}, "structure": {"cell": {"a": 5.393, "b": 3.778, "c": 7.71, "beta": 110.09}, "sites": [["Zr", "1a", 0, 0, 0], ["Zr", "1a", 0.4788, 0, 0.5093], ["Zr", "1b", 0.0696, 0.5, 0.6628], ["Zr", "1b", 0.5485, 0.5, 0.1342], ["Co", "1a", 0.4024, 0, 0.8767], ["Pd", "1b", 0.1411, 0.5, 0.2812], ["As", "1a", 0.8907, 0, 0.3775], ["As", "1b", 0.6352, 0.5, 0.7875]], "relaxed_in": "r²SCAN", "starting_structure": "a calculated one from the Open Quantum Materials Database"}, "ground_state": {"method": "r²SCAN", "program": "dft", "energy_above_hull_meV_per_atom": 62, "magnetic_order": "antiferromagnetic"}, "notes_on_the_results": {"notes": ["The plasma frequency is 2.43 eV at 5° from the normal to the bc plane, 2.06 along b and 1.94 at 5° from c, with a root mean square of 2.15. On their own k-mesh, these sums have 0.54 states per eV and atom at the Fermi level.", "The resistivity times λ is 22.3 × 10⁻¹⁶ Ω m² at 3° from the normal to the bc plane, 30.2 along b and 34.3 at 3° from c, with a harmonic mean of 28.0.", "The remaining notes are on the crystal's structure and ground state.", "Only some starts reach its moments, and DFT often gives such a metal moments that the real one lacks, so this one's may not be real."]}, "run_times": {"this_property": ["r²SCAN single point with band energies, 10 runs (16 atoms, 384 k-points, spin-polarised): from 3.1 min (bands at 196 k-points) to 9.3 min (bands at 320 k-points) on 16 vCPUs (Intel Xeon), summing to 56 min.", "BoltzTraP2, band interpolation and Boltzmann transport, 4 runs (16 atoms): from 4 s (16 bands, 88 irreducible k-points) to 12 s (18 bands, 1,469 irreducible k-points) on 4 vCPUs (AMD EPYC), summing to 26 s.", "Together these used 15 vCPU-hours."]}}